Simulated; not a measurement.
{"formula": "Mg3Pd5Ag", "space_group": "P6_3/mcm", "property": "optical response and colour of a metal", "method": {"name": "r²SCAN", "program": "dft", "known_error": "In our tests on 21 metals, its reflectance near 633 nm missed the measured one by 4 percentage points in the median, but by 19 to 28 in copper, TiN and AuAl₂, and in an earlier test by 38 in VN."}, "notes": ["The spectrum is that of independent particles, without local fields or spin–orbit coupling. The free electrons' damping isn't calculated, but taken as 0.1 eV. The transitions between bands are smeared by 0.1 eV, and their lifetimes, which would smooth peaks and dips, are left out.", "A reflectance is a flat surface's at normal incidence, and the colour is that of its mirror reflection in daylight. They and ε are means over polarisations. The film is free-standing and has that mean ε, and the sunlight is AM1.5G. The sphere is far smaller than the wavelength, and a value for a range is a mean over photon energy.", "The lowest plasmon is taken as the first energy at which ε₁ rises through zero with an ε₂ under 2, or under 5 if that zero is sharp."], "values": {"unscreened_plasma_energy_of_free_electrons_eV": 5.42, "polarisation_of_plasmon_and_onset": "none, as they are those of the mean ε", "lowest_plasmon_eV": null, "interband_onset_eV": null, "reflectance_percent": {"450 nm": 53, "550 nm": 58, "633 nm": 58, "650 nm": 59}, "permittivity_at_633_nm": {"ε1": -6.3, "ε2": 13}, "interband_ε2": {"0.5 eV": 67, "0.75 eV": 30, "1 eV": 23, "1.25 eV": 19, "1.5 eV": 15, "2 eV": 13, "3 eV": 8.9, "5 eV": 3.7}, "plasmonic_quality_−ε1/ε2_at_633_nm": 0.48, "colour_CIELAB": {"L*": 80, "a*": -1, "b*": 4, "C*": 4}, "sunlight_absorbed_by_an_opaque_piece_percent": 33, "daylight_through_a_10_nm_film_percent": 32, "width_of_hyperbolic_range_eV": 0.0, "absorption_of_a_small_sphere_in_water_um2_per_um3": {"400 to 700 nm": 23, "700 to 1350 nm": 5.6}, "mean_interband_ε2_from_800_to_2500_nm": 27}, "structure": {"cell": {"a": 7.748, "c": 5.443}, "sites": [["Mg", "6g", 0.3541, 0, 0.25], ["Pd", "4d", "1/3", "2/3", 0], ["Pd", "6g", 0.6814, 0, 0.25], ["Ag", "2b", 0, 0, 0]], "relaxed_in": "r²SCAN", "starting_structure": "a calculated one from the Alexandria database"}, "ground_state": {"method": "r²SCAN", "program": "dft", "energy_above_hull_meV_per_atom": 46, "magnetic_order": "none"}, "notes_on_the_results": {"notes": ["The free electrons' plasma energy is 5.42 eV (5.4 across c and 5.5 along c). The mean ε₁ first rises through zero at 6.45 eV, but with an ε₂ of 2.1 that is too damped to count as a plasmon. With such a loss a zero counts only if its width is under a fifth of its energy, and this one's width is 2.99 eV. The mean ε has no plasmon up to 24 eV.", "The mean ε₂ of the transitions between bands is already over 1 at 0.3 eV, the lowest energy that is looked at, so no onset is given.", "At 633 nm, by axis, ε is −3.8 + 13i across c and −11 + 13i along c. Depending on the polarisation, it reflects 53% across c and 68% along c, a contrast of 15 points.", "The absorption of a small sphere of it in water has no strong, clear peak between 0.5 and 5 eV, but rises to 121 μm² per μm³ by 5 eV. The sphere's plasmon needs ε₁ near −3.5 and a small ε₂.", "From 6.36 eV to 6.66 eV, ε₁ is negative for one polarisation and positive for another. But to count as hyperbolic it has to be larger in size than ε₂ in both, and no such range is 0.05 eV wide. Within that stretch it comes nearest at 6.49 eV, where ε is 0.18 + 2.1i across c and −0.18 + 2.1i along c."]}, "run_times": {"this_property": ["r²SCAN single point with independent-particle optics (18 atoms, 288 k-points, 277 bands, k·p interpolation between the k-points): 6.2 min on 4 vCPUs (AMD EPYC)."]}}